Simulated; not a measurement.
{"formula": "RbFe2Cl8", "space_group": "C2/m", "property": "magnetic ordering temperature, exchange couplings and magnons", "method": {"name": "r²SCAN linear response, with a classical Monte Carlo", "program": "The DFT code and UppASD 6.0.2"}, "notes": ["The spins are turned slightly, with all the electrons free to relax, and the energy is mapped on E = −Σ J e·e over pairs of unit vectors, so a positive J favours parallel spins.", "The response leaves out the U with which the crystal was relaxed.", "The Curie–Weiss temperature is much rougher than an ordering temperature, and can have the wrong sign where couplings compete.", "A coupling's neighbours are the number of such pairs that an atom of its first site has, on average.", "An element's sites are numbered as they come in the structure.", "The remaining notes are on the crystal's structure and ground state.", "r²SCAN+U+rVV10 can choose the wrong magnetic order, or give one to a crystal that really has none."], "caution": "Some of these results are doubtful; see the notes after them.", "structure": {"cell": {"a": 13.062, "b": 6.225, "c": 8.411, "beta": 111.8}, "sites": [["Rb", "2a", 0, 0, 0], ["Fe", "4i", 0.2018, 0, 0.674], ["Cl", "4i", 0.1773, 0, 0.4031], ["Cl", "4i", 0.3767, 0, 0.8391], ["Cl", "8j", 0.1132, 0.2624, 0.7436]], "relaxed_in": "r²SCAN+U+rVV10 (U = 2.5 eV on Fe)", "starting_structure": "a calculated one from the Alexandria database"}, "values": {"neel_temperature_K": null, "mean_field_temperature_K": 200, "curie_weiss_temperature_K": 126, "model_keeps_the_order": true, "magnon_bandwidth_meV": 41, "fastest_magnon_speed_km_per_s": 9.1, "mean_spins_with_what_they_induce_μB": {"Fe": 4.49}, "chief_couplings": [{"pair": "Fe–Fe", "distance_Å": 4.75, "neighbours": 2, "spins": "opposed", "J_meV": -1.5}, {"pair": "Fe–Fe", "distance_Å": 4.99, "neighbours": 1, "spins": "opposed", "J_meV": -1.0}, {"pair": "Fe–Fe", "distance_Å": 6.02, "neighbours": 2, "spins": "opposed", "J_meV": -1.0}, {"pair": "Fe–Fe", "distance_Å": 6.23, "neighbours": 2, "spins": "parallel", "J_meV": 21.3}, {"pair": "Fe–Fe", "distance_Å": 7.23, "neighbours": 4, "spins": "parallel", "J_meV": -0.5}, {"pair": "Fe–Fe", "distance_Å": 7.68, "neighbours": 1, "spins": "opposed", "J_meV": -3.7}]}, "ground_state": {"method": "r²SCAN+U+rVV10", "program": "dft", "energy_above_hull_meV_per_atom": 98, "magnetic_order": "antiferromagnetic"}, "notes_on_the_results": {"notes": ["An oxide or a halide without a gap is often a false metal, whose couplings can be far from the real crystal's.", "In this calculation it is a metal. The moments on Cl1 (0.25 μB) and Cl2 (0.25 μB) count as induced, and not as spins. Induced moments are by Hirshfeld's partitioning.", "All of one atom's couplings add up to: Fe +51.8 meV. In such a sum each counts as positive where it favours this order. The model fades them out between 12 and 24 Å, and each sum is of the faded ones, though the chief couplings are given whole. In the model, parallel spins lie 9.6 meV per spin above this order, with the structure held.", "This order isn't quite stable in the model, but cooling it in UppASD finds nothing that is lower by a thousandth of its energy.", "In a classical Monte Carlo (UppASD) it orders at 75 K, against 200 K in mean field. In two directions or three the order has next to no stiffness against a slow twist, since its couplings are weak there, or cancel. The Monte Carlo's figure then rests on what little holds the order together, and on the shape of the sample that was simulated, so it isn't given as a value. Whether and where the real crystal orders would also depend on quantum fluctuations and on the anisotropy, which is left out.", "The magnons are from linear spin-wave theory without anisotropy. The long waves' speed in the slowest direction couldn't be settled. The higher magnons would be broadened by the electrons' spin flips.", "The response is on a k-mesh of 288 points, with a smearing of 0.1 eV.", "A metal's distant couplings converge slowly. In our test on 142 metals of up to 16 atoms, by the force theorem, a k-mesh 1.5 times as fine, with the couplings faded out by 36 Å, changed the mean-field temperature by a median 1%. It changed those stiffnesses and magnon speeds that we would give as values by a median 3%, and one in ten by over 14%, and it reversed the order's stability against small turns in 9 of the metals.", "The remaining notes are on the crystal's structure and ground state.", "The ground state's Fermi level lies about 0.6 eV below a gap of about 1.9 eV, with 1 hole between them for every 11 atoms.", "The crystal comes out as a metal with its U, which suits insulators: a U favours moments, and an order of charges or orbitals that would open a gap can be missed."]}, "run_times": {"this_property": ["r²SCAN single point (11 atoms, 60 k-points, spin-polarised, light settings): 82 s on 4 vCPUs (Intel Xeon).", "r²SCAN single point with exchange couplings (11 atoms, 288 k-points, spin-polarised): 8.3 min on 16 vCPUs (Intel Xeon).", "UppASD, classical Heisenberg Monte Carlo temperature scan with the model's ground state and spin waves (2 spins and 356 couplings per cell, supercells of some thousands of spins): 2.6 min on 2 vCPUs (AMD EPYC).", "Together these used 2.4 vCPU-hours."]}}